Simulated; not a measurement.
{"subject": "Segregation of Ru in place of Rh to the Σ3 (111)[1-10] symmetric tilt boundary of RhAl (CsCl type)", "series": ["Guests in place of Rh at the Σ3 (111)[1-10] symmetric tilt boundary of RhAl (CsCl type), in which the guest changes", "Ru in place of Rh at the grain boundaries of RhAl (CsCl type), in which the boundary changes"], "method": "Plane-wave PAW r²SCAN, at a cutoff of 450 eV, with no spin–orbit coupling, zero-point energy or entropy. The periodic cell has 112 sites and one guest for every 0.61 nm² of the boundary, 8.4 Å from its images. Its size is fixed, and its second boundary, whose atoms are held, is 12.4 Å away. The learned potential PET-MAD proposed forms at the boundary from 20 starts. r²SCAN relaxed 2 of those forms, mostly the likeliest to be lowest. The perfect crystal, in a cell of 128 sites, was searched likewise. Throughout, the perfect crystal included, the guest replaces one Rh atom. It may prefer another sort of site, which isn't compared here. A guest beside a vacancy wasn't tried, and a large one may lie lower there. Relaxations ran to 0.015 eV/Å, looser than the program's default, on 6 k-points with a Gaussian smearing of 0.25 eV. Each energy is a single point on 39 k-points, at a smearing of 0.15 eV, with a search for lower electronic states, extrapolated to no smearing. In those the program solves a few k-points and interpolates to the rest, which isn't its default, and the search's trials take a coarser mesh. The other cells' meshes are about as dense. The other methods are such single points on r²SCAN's lowest structures, scaled to their own volume of RhAl: PBEsol (360 eV, lengths × 0.9977) and RPBE (360 eV, lengths × 1.0142). Neighbours are an element's atoms up to 1.25 times as far as its nearest. A Bader charge is left out where the program warned that the basins are ill-defined. A segregation energy is a form's energy less that of the guest's lowest form in the perfect crystal, so a negative one means that the boundary binds it. Whether the guest would dissolve or precipitate isn't tested.", "known_errors": "In our tests on 6 cases in conducting compounds, twice the area moved the lowest segregation energy by 0.03 eV on average (3% of the mean size, and at most 0.05 eV), and the change in the work of separation by 0.02 eV on average (2% of the mean size, and at most 0.03 eV). Harder searches on other potentials found a form over 0.05 eV lower, in the bulk or at the boundary, in 1 of 20 random cases, and on the faces in 1 of 20. The wider cells were of NiAl, RuAl and TiN, the searches were in those, ZrN and TaN, and neither had a silicide or an antisite.", "lab_check": "Too few measurements could be compared to pass or fail our segregation energies in conducting compounds. Against the only one, a loosely measured free energy in NiAl, r²SCAN bound the guest too strongly, by 438% of the measured size.", "clean_boundary": {"method": "r²SCAN", "crystal": "CsCl type", "sigma": 3, "disorientation_deg": 60.0, "energy_J_m2": 1.667, "excess_volume_A": 0.4, "work_of_separation_J_m2": 3.26, "roomiest_hole_radius_A": 2.08, "roomiest_hole_radius_in_the_bulk_A": 1.67, "repeat_in_coincidence_cells": 1, "found_by": "A search of 989 trials on interatomic potentials, ranked by the learned PET-MAD, varied the grains' slide, the boundary's number of atoms and its repeat, at the crystal's composition. r²SCAN relaxed the lowest candidates, and this is the lowest of those that ended soundly, or the simplest that ties with it."}, "in_the_perfect_crystal": [{"form": "in place of Rh", "r²SCAN": {"site_without_the_guest": {"neighbours": "8 Al at a mean 2.58 Å and 6 Rh at a mean 2.98 Å", "Voronoi_volume_A3": 13.2}, "guest_to_neighbours_A": {"Al": [2.56, 2.56, 2.56, 2.56, 2.56, 2.56, 2.56, 2.56], "Rh": [3.0, 3.0, 3.0, 3.0, 3.0, 3.0]}, "guest_Voronoi_volume_A3": 13.0, "largest_move_of_the_host_A": 0.02, "guest_Bader_charge_e": -2.42}}], "at_the_boundary": [{"form": "in place of Rh, on the plane (the roomiest site)", "such_places_per_nm2": 6.51, "r²SCAN": {"site_without_the_guest": {"neighbours": "8 Al at a mean 2.72 Å and 6 Rh at a mean 3.11 Å", "Voronoi_volume_A3": 16.2}, "guest_to_neighbours_A": {"Al": [2.69, 2.69, 2.7, 2.7, 2.7, 2.7, 2.71, 2.71], "Rh": [3.11, 3.11, 3.12, 3.12, 3.12, 3.12]}, "guest_Voronoi_volume_A3": 16.1, "largest_move_of_the_host_A": 0.02, "segregation_energy_eV": 0.28}}, {"form": "in place of Rh, 1.9 Å from the plane (the tightest site)", "such_places_per_nm2": 13.02, "r²SCAN": {"site_without_the_guest": {"neighbours": "7 Al at a mean 2.54 Å and 6 Rh at a mean 3.05 Å", "Voronoi_volume_A3": 14.4}, "guest_to_neighbours_A": {"Al": [2.51, 2.51, 2.51, 2.54, 2.54, 2.54, 2.54], "Rh": [3.02, 3.02, 3.02, 3.1, 3.1, 3.1]}, "guest_Voronoi_volume_A3": 14.3, "largest_move_of_the_host_A": 0.03, "segregation_energy_eV": 0.32}}], "lowest_form": {"segregation_energy_eV": {"r²SCAN": 0.28, "PBEsol": 0.25, "RPBE": 0.27}, "agreement": "The methods agree on the sign. In r²SCAN, PBEsol and RPBE the guest prefers the bulk. They span 0.03 eV, or 11% of the largest."}, "structure": {"about": "The lowest form at the boundary, relaxed in r²SCAN, in Å, from the guest outwards. The boundary is normal to z.", "cell": [[8.425, 0.0, 0.0], [4.212, 7.296, 0.0], [0.0, 0.0, 24.867]], "atoms": "Ru 0.00 0.00 0.00; Al 0.00 0.00 -2.69; Al 0.00 0.00 2.69; Al -2.09 1.20 1.21; Al -2.09 1.20 -1.21; Al 2.09 1.20 1.21; Al 2.09 1.20 -1.21; Al 0.00 -2.42 -1.21; Al 0.00 -2.42 1.21; Rh 0.00 2.44 1.94; Rh 0.00 2.44 -1.94; Rh -2.11 -1.22 -1.94; Rh -2.11 -1.22 1.94; Rh 2.11 -1.22 1.94; Rh 2.11 -1.22 -1.94; Rh -2.11 -3.64 0.00; Rh -4.21 -0.01 0.00; Rh -2.11 1.22 -3.67; Rh -2.11 1.21 3.67; Rh 2.11 1.21 3.67; Rh 2.11 1.22 -3.67; Rh 0.00 -2.44 -3.67; Rh 0.00 -2.44 3.67; Al 2.11 3.64 2.70; Al 2.11 3.64 -2.70; Al 4.21 0.00 2.70; Al 4.21 0.00 -2.70; Al -4.21 -2.44 -1.22; Al -4.21 -2.44 1.22; Al 0.00 2.43 -4.48; Al 0.00 2.43 4.48; Al -2.11 -1.22 -4.48; Al -2.11 -1.22 4.48; Al 2.11 -1.22 -4.48; Al 2.11 -1.22 4.48; Rh 4.21 2.43 1.91; Rh 4.21 2.43 -1.91; Rh 0.00 0.00 -5.35; Rh 0.00 0.00 5.35; Rh -4.21 -2.43 -3.67; Rh -4.21 -2.43 3.67; Al 4.21 2.43 -4.47; Al 4.21 2.43 4.47; Al -2.11 1.22 -6.21; Al -2.11 1.22 6.21; Al 2.11 1.22 -6.21; Al 2.11 1.22 6.21; Al 0.00 -2.43 -6.21; Al 0.00 -2.43 6.21; Rh -2.10 3.65 -5.36; Rh -2.10 3.65 5.36; Rh 2.11 3.65 5.36; Rh 2.11 3.65 -5.36; Rh -4.21 0.00 -5.36; Rh -4.21 0.00 5.36; Rh -6.31 -3.64 0.00; Rh -2.10 -1.22 7.07; Rh -2.10 -1.22 -7.07; Rh 0.00 2.43 -7.07; Rh 0.00 2.43 7.07; Rh 2.11 -1.22 -7.07; Rh 2.11 -1.22 7.07; Al 6.31 3.64 2.70; Al 6.32 3.64 -2.70; Al -4.21 -2.43 -6.21; Al -4.21 -2.43 6.21; Al 0.00 0.00 -7.95; Al 0.00 0.00 7.95; Rh 4.21 2.43 -7.07; Rh 4.21 2.43 7.07; Al -2.10 -3.65 -7.95; Al -2.10 -3.65 7.95; Al -4.21 0.00 7.95; Al -4.21 0.00 -7.95; Rh 0.00 -2.43 -8.75; Rh -2.10 1.22 -8.75; Rh -2.10 1.22 8.75; Rh 0.00 -2.43 8.75; Rh 2.11 1.22 -8.75; Rh 2.11 1.22 8.75; Rh -4.21 -2.43 -8.75; Rh -4.21 -2.43 8.75; Al -2.10 -1.21 -9.72; Al -2.10 -1.21 9.72; Al 2.11 -1.21 -9.72; Al 0.00 2.43 -9.72; Al 0.00 2.43 9.72; Al 2.11 -1.21 9.72; Rh 0.00 0.00 -10.50; Rh 0.00 0.00 10.50; Al -6.32 -3.65 -7.95; Al -6.32 -3.65 7.95; Al 4.21 2.43 -9.72; Al 4.21 2.43 9.72; Rh -2.10 -3.65 -10.50; Rh -4.21 0.00 -10.50; Rh -2.10 -3.65 10.50; Rh -4.21 0.00 10.50; Al 0.00 -2.43 -11.21; Al 0.00 -2.43 11.21; Al -2.10 1.22 -11.21; Al -2.10 1.22 11.21; Al 2.11 1.22 -11.21; Al 2.11 1.22 11.21; Al -4.21 -2.43 -11.21; Al -4.21 -2.43 11.21; Rh -2.10 -1.21 -12.43; Rh 2.11 -1.21 -12.43; Rh 0.00 2.43 -12.43; Rh -6.32 -3.65 -10.50; Rh -6.32 -3.65 10.50; Rh 4.22 2.43 -12.43"}, "run_times": ["relaxations with the learned potential PET-MAD, which propose the guest's sites, 2 runs (112 to 128 atoms): 49 to 61 s each on 16 vCPUs (AMD EPYC, Intel Xeon).", "r²SCAN relaxation, 6 runs (112 to 128 atoms): 104 to 330 s each on 8 vCPUs (AMD EPYC, Intel Xeon).", "r²SCAN single point, with a search for lower electronic states, in the DFT code, 2 runs (128 atoms): 32 to 41 s each on one H100.", "PBEsol stresses of the perfect crystal, for its lattice, in the DFT code (2 atoms): 10 s on 16 vCPUs (AMD EPYC).", "PBEsol single point, with a search for lower electronic states, in the DFT code, 2 runs (128 atoms): 18 to 21 s each on one H100.", "RPBE stresses of the perfect crystal, for its lattice, in the DFT code (2 atoms): 8 s on 16 vCPUs (AMD EPYC).", "RPBE single point, with a search for lower electronic states, in the DFT code (128 atoms): 18 s on one H100.", "RPBE single point, with a search for lower electronic states, in the DFT code (128 atoms): 17 s on one H200.", "r²SCAN single point, with a search for lower electronic states, in the DFT code, 3 runs (112 atoms): 460 to 775 s each on 8 vCPUs (AMD EPYC, Intel Xeon).", "PBEsol single point, with a search for lower electronic states, in the DFT code, 2 runs (112 atoms): 294 to 411 s each on 8 vCPUs (Intel Xeon).", "RPBE single point, with a search for lower electronic states, in the DFT code, 2 runs (112 atoms): 403 to 595 s each on 8 vCPUs (Intel Xeon)."]}